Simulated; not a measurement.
{"formula": "Ca2MgAu3Zn4", "space_group": "P-4m2", "property": "optical response and colour of a metal", "method": {"name": "r²SCAN", "program": "dft", "known_error": "In our tests on 21 metals, its reflectance near 633 nm missed the measured one by 4 percentage points in the median, but by 19 to 28 in copper, TiN and AuAl₂, and in an earlier test by 38 in VN."}, "notes": ["The spectrum is that of independent particles, without local fields or spin–orbit coupling. The free electrons' damping isn't calculated, but taken as 0.1 eV. The transitions between bands are smeared by 0.1 eV, and their lifetimes, which would smooth peaks and dips, are left out.", "A reflectance is a flat surface's at normal incidence, and the colour is that of its mirror reflection in daylight. They and ε are means over polarisations. The film is free-standing and has that mean ε, and the sunlight is AM1.5G. The sphere is far smaller than the wavelength, and a value for a range is a mean over photon energy. The dip is the lowest clear local minimum from 390 to 750 nm, and its place is only rough.", "r²SCAN puts the filled d bands of Au too high, so any transitions from them begin too low, in a true metal by some tenths of an eV.", "The lowest plasmon is taken as the first energy at which ε₁ rises through zero with an ε₂ under 2, or under 5 if that zero is sharp. The strongest peak of energy loss can lie far higher. Over 8 eV ε₁ often grazes zero, so the plasmon can be many eV wide, and another zero could have counted. Its energy hasn't been tested against measurement."], "structure": {"cell": {"a": 4.103, "c": 11.865}, "sites": [["Ca", "2g", 0, 0.5, 0.2605], ["Mg", "1a", 0, 0, 0], ["Au", "1b", 0.5, 0.5, 0], ["Au", "2g", 0, 0.5, 0.6391], ["Zn", "1c", 0.5, 0.5, 0.5], ["Zn", "1d", 0, 0, 0.5], ["Zn", "2g", 0, 0.5, 0.853]], "relaxed_in": "r²SCAN", "starting_structure": "a calculated one from the Alexandria database"}, "values": {"unscreened_plasma_energy_of_free_electrons_eV": 5.55, "least_unscreened_plasma_energy_over_polarisations_eV": 4.54, "polarisation_of_plasmon_and_onset": "across c", "lowest_plasmon_eV": 9.42, "interband_onset_eV": null, "reflectance_percent": {"450 nm": 67, "550 nm": 75, "633 nm": 79, "650 nm": 78}, "permittivity_at_633_nm": {"ε1": -19, "ε2": 12}, "dip_in_reflectance": {"wavelength_nm": 700, "reflectance_percent": 75}, "interband_ε2": {"0.5 eV": 91, "0.75 eV": 50, "1 eV": 30, "1.25 eV": 23, "1.5 eV": 20, "2 eV": 10, "3 eV": 5.2, "5 eV": 5.0}, "plasmonic_quality_−ε1/ε2_at_633_nm": 1.5, "colour_CIELAB": {"L*": 90, "a*": 0, "b*": 7, "C*": 7}, "sunlight_absorbed_by_an_opaque_piece_percent": 23, "daylight_through_a_10_nm_film_percent": 36, "width_of_hyperbolic_range_eV": 0.0, "absorption_of_a_small_sphere_in_water_um2_per_um3": {"400 to 700 nm": 26, "700 to 1350 nm": 3.3}, "mean_interband_ε2_from_800_to_2500_nm": 38}, "ground_state": {"method": "r²SCAN", "program": "dft", "energy_above_hull_meV_per_atom": 52, "magnetic_order": "none"}, "notes_on_the_results": {"notes": ["The free electrons' plasma energy is 5.55 eV (6.0 across c and 4.5 along c). The plasmon is given for light polarised across c, where the crystal conducts best. With the transitions between bands, the lowest plasmon lies at 9.42 eV, where that polarisation's ε₁ rises through zero and ε₂, with the free electrons' part, is 1.6.", "Up to 8 eV, the mean ε₂ of the transitions between bands has local peaks of 5.4 at 3.8 eV and 4.9 at 5.2 eV. For light polarised across c, the ε₂ of the transitions between bands is already over 1 at 0.3 eV, the lowest energy that is looked at, so no onset is given. A clear window, in which it stays under 1 just above the plasmon, is looked for only where the plasmon lies under 5 eV.", "At 633 nm, depending on the polarisation, it reflects 77% across c and 83% along c, a contrast of 6 points.", "Between 0.5 and 5 eV, a small sphere of it in water absorbs with its most prominent peak at 4.03 eV, where its cross-section for each volume is 91 μm² per μm³ and ε is −1.9 + 3.7i for the polarisation that absorbs most. The sphere's plasmon needs ε₁ near −3.5 and a small ε₂.", "From 3.62 eV to 3.68 eV, ε₁ is negative for one polarisation and positive for another. But to count as hyperbolic it has to be larger in size than ε₂ in both, and no such range is 0.05 eV wide. Within that stretch it comes nearest at 3.64 eV, where ε is −2.6 + 4.2i across c and 0.09 + 5.7i along c."]}, "run_times": {"this_property": ["r²SCAN single point with independent-particle optics (10 atoms, 288 k-points, 141 bands, k·p interpolation between the k-points): 2.1 min on 4 vCPUs (AMD EPYC)."]}}